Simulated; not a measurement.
{"formula": "FeRh5", "space_group": "C2/m", "property": "electric field gradients and quadrupole couplings", "method": {"name": "r²SCAN", "program": "dft", "known_error": "In our tests on 74 crystals, none a known magnet or with a U, 83 quadrupole couplings lay typically 10% from the measured ones, but small ones can be far off, and in four salts with nearly degenerate d orbitals Fe's Mössbauer splittings were mostly 1.6 to 3 times too large."}, "notes": ["The gradients are for atoms at rest. Vzz is the tensor's principal value of largest size. A site's number counts its element's sites in the structure's order.", "The gradients are those of the magnetic state, whose order, uneven filling of the orbitals or slight distortion can give a site a gradient or an asymmetry that the structure's symmetry forbids. Where it makes a site's atoms differ, the largest is given.", "The remaining notes are on the crystal's structure and ground state.", "r²SCAN puts the magnetic metals Cr, Fe and Co too low in energy beside many of their compounds, so one that has been made can seem unstable, most of all where that element is among its competing phases.", "r²SCAN can give a metal moments that are too large, or that the real one lacks, and can choose the wrong order."], "caution": "Some of these results are doubtful; see the notes after them.", "structure": {"cell": {"a": 13.824, "b": 2.695, "c": 4.609, "beta": 108.7}, "sites": [["Fe", "2a", 0, 0, 0], ["Rh", "2d", 0, 0.5, 0.5], ["Rh", "4i", 0.1656, 0, 0.5028], ["Rh", "4i", 0.337, 0, 0.9976]], "relaxed_in": "r²SCAN", "starting_structure": "a calculated one from the Alexandria database"}, "values": {"sites": {"Fe": {"Vzz_1e21_V_per_m2": -1.16, "asymmetry": 0.17, "Vzz_axis": "at 38° to its shortest bond (to Rh)"}, "Rh1": {"Vzz_1e21_V_per_m2": 2.8, "asymmetry": 0.29}, "Rh2": {"Vzz_1e21_V_per_m2": 1.83, "asymmetry": 0.54}, "Rh3": {"Vzz_1e21_V_per_m2": 2.24, "asymmetry": 0.68}}}, "ground_state": {"method": "r²SCAN", "program": "dft", "energy_above_hull_meV_per_atom": 22, "magnetic_order": "antiferromagnetic"}, "notes_on_the_results": {"notes": ["By Löwdin's projections, Fe's d orbitals hold 6.43 electrons, and dxy + dx²−y² − (dxz + dyz)/2 − dz² is 0.00, with z along the axis of Vzz. These counts move charge from anions to cations, so they compare only between sites with like neighbours, and to about 0.03 electron. A positive imbalance makes Vzz more positive, but uneven p orbitals, which aren't counted, often outweigh it.", "At Rh1, Rh2 and Rh3, a coarser mesh of k-points may change the gradient by up to a quarter, or by 0.04 × 10²¹ V/m² where it is small."]}, "run_times": {"this_property": ["r²SCAN single point with electric field gradients, 2 runs (12 atoms, spin-polarised): 20 s (540 k-points) and 1.7 min (1,152 k-points) on 16 vCPUs.", "r²SCAN single point (12 atoms, 540 k-points, spin-polarised): 75 s on 16 vCPUs (Intel Xeon).", "Together these used 53 vCPU-minutes."]}}